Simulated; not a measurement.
{"formula": "Ba4TeS3", "space_group": "Cmmm", "property": "electric field gradients and quadrupole couplings", "method": {"name": "r²SCAN+rVV10", "program": "dft", "known_error": "In our tests on 74 crystals, 83 quadrupole couplings of various elements lay typically 10% from the measured ones, and within 25% four times in five, though small ones can be far off."}, "notes": ["The gradients are for atoms at rest. Vzz is the tensor's principal value of largest size. A coupling is the size of eQVzz/h, for the isotope's tabulated quadrupole moment Q (Stone, IAEA, INDC(NDS)-0833, 2021). A site's number counts its element's sites in the structure's order.", "Spin–orbit coupling is left out, which can move the gradients at and beside Te. In our tests it moved some heavy elements' by next to nothing, and Bi's in Bi₂Se₃ by over half.", "The remaining notes are on the crystal's structure and ground state.", "The gap in r²SCAN+rVV10 is typically 20 to 30% too narrow, by our tests.", "With spin–orbit coupling a gap in r²SCAN+rVV10 is usually too narrow, so it needn't be nearer the real one than the gap without."], "caution": "Some of these results are doubtful; see the notes after them.", "values": {"sites": {"Ba1": {"Vzz_1e21_V_per_m2": 1.92, "asymmetry": 0.62, "isotope": "137Ba", "quadrupole_coupling_size_MHz": 11.0, "highest_NQR_line_MHz": 5.83}, "Ba2": {"Vzz_1e21_V_per_m2": -1.76, "asymmetry": 0.18, "isotope": "137Ba", "quadrupole_coupling_size_MHz": 10.0, "highest_NQR_line_MHz": 5.04}, "Te": {"Vzz_1e21_V_per_m2": 1.54, "asymmetry": 0.67}, "S1": {"Vzz_1e21_V_per_m2": -0.39, "asymmetry": 0.8, "Vzz_axis": "along a", "isotope": "33S", "quadrupole_coupling_size_MHz": 0.652, "highest_NQR_line_MHz": 0.359}, "S2": {"Vzz_1e21_V_per_m2": 0.71, "asymmetry": 0.76, "Vzz_axis": "at 42° to its shortest bond (to Ba)", "isotope": "33S", "quadrupole_coupling_size_MHz": 1.2, "highest_NQR_line_MHz": 0.652}}}, "structure": {"cell": {"a": 9.276, "b": 13.112, "c": 4.629}, "sites": [["Ba", "4g", 0.2345, 0, 0], ["Ba", "4j", 0, 0.2426, 0.5], ["Te", "2c", 0.5, 0, 0.5], ["S", "2d", 0, 0, 0.5], ["S", "4e", 0.25, 0.25, 0]], "relaxed_in": "r²SCAN+rVV10", "starting_structure": "a calculated one from the Alexandria database"}, "ground_state": {"method": "r²SCAN+rVV10", "program": "dft", "energy_above_hull_meV_per_atom": 41, "magnetic_order": "none"}, "notes_on_the_results": {"notes": ["By Löwdin's projections, S1's p orbital along the axis of Vzz holds 1.62 electrons, and the two across it 1.61 each on average; S2's p orbital along the axis of Vzz holds 1.61 electrons, and the two across it 1.63 each on average. These counts move charge from anions to cations, so they compare only between sites with like neighbours, and to about 0.03 electron. In our tests an imbalance of under 0.2 electron followed the gradient poorly.", "Where the asymmetry is near 1, Vzz's sign and axis say little."]}, "run_times": {"this_property": ["r²SCAN+rVV10 single point with electric field gradients (8 atoms, 128 k-points): 14 s on 4 vCPUs (AMD EPYC).", "r²SCAN+rVV10 single point (8 atoms, 128 k-points): 16 s on 4 vCPUs (AMD EPYC).", "Together these used 2.0 vCPU-minutes."]}}